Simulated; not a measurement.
{"fragment": "Co(PF2)", "formula": "CoPF2", "face": "CoAl(110)", "about": "Part of a network of reactions for the thermal atomic layer deposition of CoAl on itself. The slab was cut from the crystal at rev-vdW-DF2's lattice (a = 2.839 Å), and is 6.2 Å thick, with its lowest 50% of atoms held and Al and Co outermost. It's the face that NiAl and RhAl have lowest in rev-vdW-DF2, and its surface energy is 5% above that of CoAl's own lowest, (210), at the middle of the film's range of chemical potentials. In rev-vdW-DF2's tests of this slab with Cl, CO and an adatom, a finer k-mesh than the energies' moved an energy of adsorption by up to 0.02 eV (0.8%), a wider cell (where the site was the same) by 0.006 eV (0.3%), and more held layers by 0.04 eV (1.9%), where the percentages are of those energies' mean size. The clean slab has no moment in rev-vdW-DF2, but r²SCAN+rVV10 has a magnetic state that is 41 meV an atom lower, which isn't used.", "method": "Plane-wave PAW DFT. rev-vdW-DF2 made the structures and vibrations, from starts that learned potentials proposed, and r²SCAN+rVV10, optB88-vdW and RPBE are single points on those structures. optB88-vdW is close kin to rev-vdW-DF2, so their agreement shows little, and RPBE has no dispersion, so it binds large fragments too weakly. A star marks what is adsorbed. Each fragment is alone in its cell on a clean face, where a film that grows is crowded and rough. Energies are electronic, with no zero-point energy unless they say so. The slab is Al32Co32, with its lowest 32 atoms held, in a cell of 0.91 nm² by 22.5 Å, with a dipole correction. Its k-mesh is 2×2 shifted for structures and 3×3 shifted for energies, which are extrapolated from a Gaussian smearing of 0.2 eV. Each energy had a search for lower electronic states. rev-vdW-DF2's also tested for a magnet, and the other methods have spin only where it found one. Free molecules and solids were relaxed in rev-vdW-DF2 too, in cells and meshes of their own, and each method has one cutoff for them and the slab. Atoms count as bonded within 1.22 times the sum of their covalent radii plus 0.1 Å, and hollows of different stacking aren't told apart. Wavenumbers are with the slab held still, so by the reduced mass the stretch of a bond to one of its atoms is too low, by up to about half where that atom is much the lighter.", "search": "The learned potential PET-MAD relaxed 112 starts, which were made by docking it at random sites. It then tried 64 changes to the lowest. Another learned potential relaxed 144 more starts. DFT relaxed 5 of the proposed structures. Its state came from none of those searches' starts, but from a second search or a saddle's descent.", "known_errors": ["Against 9 binding energies of H, O and small molecules on Ru, Rh and Ir, derived from measurements, the mean absolute error was 0.33 eV (29% of the mean size) in rev-vdW-DF2, 0.49 (43%) in r²SCAN+rVV10, 0.33 (29%) in optB88-vdW and 0.29 (25%) in RPBE. In rev-vdW-DF2, all of them were too strong. RPBE's error is mostly that of NH₃ and two alkanes, which it binds too weakly or not at all. In rev-vdW-DF2, 7 differences between them of over 0.2 eV (0.61 on average) were 25% off, and 100% had the right sign. So rev-vdW-DF2 missed our pass mark (0.2 eV and 25%, with differences under 50% off and 85% right in sign). Trends between faces are barely tested. No measured case had a halogen, a precursor or a large ligand, or was on Mo or a compound.", "In all 26 whole reactions that were checked against tabulated enthalpies (of metal halides, carbonyls and RuO₄), all four methods put the way from the gaseous precursor to the film too far uphill, by a mean 1.6 to 1.9 eV a molecule (47% to 57% of the mean size). Their spread doesn't show this error, and how it's shared among the steps is unknown.", "A random 75 early fragments were searched again, about three times as hard and from another seed. In rev-vdW-DF2 that found a state over 0.1 eV lower (3% of a mean formation energy) in 6 of them, by at most 0.8 eV. The larger ones among them had had about 50 to 65 starts on PET-MAD, where later ones have 112."], "first_starts_that_became_something_else_on_PET-MAD": {"Co(PF)* + F*": 19, "CoP* + 2 F*": 5, "Co* + PF2*": 1}, "formation_energy_eV": {"reaction": "Co(solid) + 2 HF(g) + PH3(g) → Co(PF2)* + 2.5 H2(g)", "rev-vdW-DF2": -1.34, "optB88-vdW": -1.42, "RPBE": -0.8, "range": "0.62 eV, 52% of their mean size (0.08 eV without RPBE)", "signs": "agree"}, "in_rev-vdW-DF2": {"bonded": "Co to 2 Al and 1 Co; P to 2 Al and 2 Co", "bonds_to_the_slab_Å": {"Co1–Co(s)": [2.29], "Co1–Al(s)": [2.33, 2.35], "P3–Co(s)": [2.1, 2.11], "P3–Al(s)": [2.71, 2.75]}, "own_bonds_Å": {"Co1–F2": 2.14, "F2–P3": 1.73, "P3–F4": 1.62}, "bader_charge_e": -0.92, "bader_charges_e": {"Co1": -0.34, "F2": -0.78, "P3": 0.98, "F4": -0.8}, "work_function_eV": {"clean": 5.0, "with_it": 5.01}, "d_band_centre_of_the_bonded_atoms_when_clean_eV": -0.72, "moment_of_the_cell_μB": 2.66, "largest_move_of_a_slab_atom_Å": 0.25, "wavenumbers_cm-1": "88 98 118 128 161 194 205 259 317 386 536 751", "poses_and_their_eV_above_it_on_the_structures_mesh": [["Co to 2 Al and 1 Co; P to 2 Al and 2 Co", 0.0], ["Co to 2 Al and 2 Co; P to 2 Al and 2 Co", 0.09], ["Co to 2 Al and 1 Co; P to 2 Al and 1 Co", 0.14], ["Co to 2 Al and 2 Co; P to 1 Co", 0.18], ["Co to 2 Al and 2 Co; P to 1 Co", 0.32]], "structure_Å": "Co1 0.00 0.00 1.58; F2 -1.75 -0.35 2.76; P3 -2.83 0.30 1.58; F4 -3.73 0.92 2.76; Al(s) -1.14 -0.94 -0.21; Al(s) 0.48 1.61 -0.06; Co(s) 1.31 -0.78 -0.13; Al(s) -4.53 1.59 -0.09; Co(s) -3.61 -0.75 -0.07; Co(s) -2.01 1.41 -0.02"}, "notes_on_the_results": {"doubts": ["It has a ligand that touches its Co only by another atom than the usual P, which is 2.84 Å away.", "It has a moment, but r²SCAN+rVV10 would make the whole slab a magnet. So that method ran without spin, and its energy includes rev-vdW-DF2's change with spin, of -0.45 eV.", "The solid metal has r²SCAN+rVV10's own change with spin, which is larger than rev-vdW-DF2's. So no energy against it is given in that method where the surface takes rev-vdW-DF2's."]}, "run_times": ["a search for a fragment's poses with the learned potential PET-MAD (68 atoms): 427 s on 16 vCPUs (AMD EPYC).", "relaxations with a learned potential, and not DFT (68 atoms): 22 s on one shared H100.", "rev-vdW-DF2 relaxation of a slab, 6 runs (64 to 68 atoms): 17 to 290 s each on 16 vCPUs (AMD EPYC, Intel Xeon).", "rev-vdW-DF2 single point on a slab, with a search for lower electronic states, 5 runs (64 to 68 atoms): 11 to 672 s each on 16 vCPUs (AMD EPYC, Intel Xeon).", "r²SCAN+rVV10 single point on a slab, with a search for lower electronic states, 2 runs (64 to 68 atoms): 62 to 231 s each on 16 vCPUs (AMD EPYC, Intel Xeon).", "optB88-vdW single point on a slab, with a search for lower electronic states, 2 runs (64 to 68 atoms): 23 to 590 s each on 16 vCPUs (AMD EPYC, Intel Xeon).", "RPBE single point on a slab, with a search for lower electronic states, 2 runs (64 to 68 atoms): 15 to 359 s each on 16 vCPUs (AMD EPYC, Intel Xeon).", "rev-vdW-DF2 force constants of an adsorbate by finite differences in the DFT code (68 atoms): 446 s on 16 vCPUs (AMD EPYC)."]}